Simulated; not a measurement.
{"formula": "In2Ta3Se6", "space_group": "P-6m2", "property": "plasma frequency and Fermi velocity", "method": {"name": "r²SCAN+rVV10", "program": "The DFT code and BoltzTraP2 26.3.1", "known_error": "In our tests on 28 metals, its plasma frequencies missed the measured ones by 13% in the median and were mostly too high, most of all in the magnets Fe and FeSn, at 1.7 and 2.6 times the measured."}, "notes": ["BoltzTraP2 interpolated the bands from 80 irreducible k-points. The sums over the Fermi surface are at 300 K, without spin–orbit coupling. The plasma frequency is Drude's, unscreened. All electrons are taken to have one mean free path λ, which isn't calculated. Correlations that make electrons heavier are left out."], "caution": "The crystal's structure or ground state is in some doubt; see the notes after the results.", "structure": {"cell": {"a": 3.461, "c": 23.899}, "sites": [["In", "2g", 0, 0, 0.1802], ["Ta", "1a", 0, 0, 0], ["Ta", "2g", 0, 0, 0.3553], ["Se", "2h", "1/3", "2/3", 0.0695], ["Se", "2h", "1/3", "2/3", 0.2853], ["Se", "2h", "1/3", "2/3", 0.4239]], "relaxed_in": "r²SCAN+rVV10", "starting_structure": "a calculated one from the Alexandria database"}, "values": {"plasma_frequency_eV": 1.87, "rms_fermi_velocity_1e5_m_per_s": 3.23, "resistivity_times_mean_free_path_1e-16_ohm_m2": 47.7, "lowest_plasma_frequency_eV": 1.25, "highest_plasma_frequency_eV": 2.11, "resistivity_times_mean_free_path_along_best_axis_1e-16_ohm_m2": 37.6, "resistivity_times_mean_free_path_along_worst_axis_1e-16_ohm_m2": 103}, "ground_state": {"method": "r²SCAN+rVV10", "program": "dft", "energy_above_hull_meV_per_atom": 17, "magnetic_order": "none"}, "notes_on_the_results": {"notes": ["The plasma frequency is 2.11 eV in the ab plane and 1.25 along c, with a root mean square of 1.87. On their own k-mesh, these sums have 0.29 states per eV and atom at the Fermi level.", "The resistivity times λ is 37.6 × 10⁻¹⁶ Ω m² in the ab plane and 103 along c, with a harmonic mean of 47.7.", "The remaining notes are on the crystal's structure and ground state.", "Another structure of this formula, one built by analogy with a form of In₂Ta₃S₆, in space group R32, lies 14 meV per atom below the crystal."]}, "run_times": {"this_property": ["r²SCAN+rVV10 single point with band energies, 3 runs (11 atoms, 242 k-points): from 10 s (bands at 48 k-points) to 38 s (bands at 320 k-points) on 16 vCPUs (Intel Xeon), summing to 64 s.", "BoltzTraP2, band interpolation and Boltzmann transport, 2 runs (11 atoms, 5 bands): 3 s (48 irreducible k-points) and 3 s (80 irreducible k-points) on 4 vCPUs (Intel Xeon).", "Together these used 17 vCPU-minutes."]}}